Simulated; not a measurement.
{"material": "amorphous Hf₅₅Ti₄₅ oxide", "family": "amorphous high-κ oxides", "design": {"base": "Ti", "second": "Hf", "second_percent": 55, "third": null, "third_percent": 0, "fourth": null, "fourth_percent": 0, "nitrogen": 0}, "nominal_atomic_percent": {"Hf": 18.33, "O": 66.67, "Ti": 15.0}, "method": "One cell of this glass, which learned potentials quenched from the melt and DFT then relaxed. One cell's values scatter about the glass's. Springs kept the hot anions from pairing. So fast a quench leaves more disorder than a real glass has, and the composition may really crystallise or unmix. VASP then calculated the cells in r²SCAN+rVV10 at one k-point, without spin. A learned potential proposes how the ions follow a strain or a field, and directions in which it slides are pinned. That can leave one cell's modulus a fifth too high. The moduli are Voigt's averages, an upper bound. Neighbours are counted within 1.32 times the cation's usual distance to its three nearest anions, and their means are over the cations. The mean bond length averages each kind of bond's median. The formation energy is from the elements' crystals and molecules, with no correction. The electrons' responses are plain r²SCAN's. The spectrum is of independent electrons on a finer mesh, with the empty bands raised by HSE06's shift. Tauc's line is fitted where α is 30,000 to 200,000 per cm, and no gap is given where it ends well below the cells' lowest transitions. The index is at 633 nm, from ε∞ in a finite field, with that spectrum's dispersion.", "check_against_measurements": {"summary": "Against measurements on dense films and bulk glasses of oxides and oxynitrides, this method's mean error, and its root-mean-square error in a change, were: density 1% low and 5% (45 cases); Young's modulus 18% low and 21% (29 cases); index 1% high and 3% (34 cases); dielectric constant κ 3% low and 37% (76 cases); Tauc gap 13% low and 23% (31 cases, and 1 with no value). Over amorphous materials of all sorts, they were 1% high and 2% for 50 bond lengths, and 1% high and 13% for 53 coordination numbers. No formation energy or thermal conductivity was compared.", "properties": {"density": {"bar": "met", "least_change_taken_as_resolved": "12%"}, "Young's modulus": {"bar": "missed, with an error in a change of 21% (23% among films), against a bar of 11% and 64% for predicting no change", "least_change_taken_as_resolved": "26%"}, "refractive index": {"bar": "missed, with an error in a change of 4.1% among films, against a bar of 3.5% and 19% for predicting no change", "least_change_taken_as_resolved": "7%"}, "dielectric constant κ": {"bar": "missed, with an error in a change of 37% (45% among films), against a bar of 15% and 90% for predicting no change", "least_change_taken_as_resolved": "57%"}, "Tauc gap": {"bar": "missed, with an error in a change of 23%, against a bar of 9% and 39% for predicting no change", "least_change_taken_as_resolved": "26%"}, "mean bond length": {"bar": "missed, with an error in a change of 2.7% among films, against a bar of 2% and 22% for predicting no change", "least_change_taken_as_resolved": "4%"}, "mean coordination number": {"bar": "missed, with an error in a change of 13% (15% among films), against a bar of 10% and 69% for predicting no change", "least_change_taken_as_resolved": "17%"}}}, "atoms_in_the_cell": {"Hf": 19, "O": 68, "Ti": 15}, "density_g_per_cm3": 7.095, "youngs_modulus_gpa": 139.734, "mean_coordination": 5.971, "mean_bond_length_angstrom": 2.029, "formation_energy_ev_per_atom": -3.545, "bulk_modulus_gpa": 118.186, "shear_modulus_gpa": 53.622, "failures": [], "structure_from_the_learned_potential": {"cubic_cell_side_angstrom": 10.674, "positions_angstrom": {"Hf": [[8.362, 10.132, 8.563], [5.398, 6.825, 5.997], [0.251, 10.33, 10.485], [2.327, 7.202, 5.262], [9.005, 4.664, 8.626], [4.948, 9.994, 6.249], [8.591, 5.399, 1.423], [5.749, 0.509, 9.929], [5.323, 3.984, 1.298], [7.856, 8.175, 4.307], [6.859, 4.515, 4.074], [3.582, 1.997, 7.614], [2.554, 10.025, 3.05], [7.869, 1.713, 1.307], [5.027, 1.324, 3.788], [8.137, 1.164, 4.674], [10.388, 1.719, 7.242], [7.311, 8.54, 0.597], [7.053, 2.3, 7.441]], "O": [[3.991, 1.671, 9.551], [5.964, 2.192, 0.522], [1.231, 7.621, 6.936], [5.343, 6.246, 7.856], [4.157, 7.05, 4.248], [7.417, 3.014, 5.279], [7.045, 6.397, 4.873], [8.361, 0.728, 6.826], [3.249, 8.302, 2.09], [5.088, 4.949, 10.313], [0.097, 3.804, 4.56], [9.773, 1.436, 0.48], [8.811, 7.859, 2.379], [7.045, 4.034, 8.679], [10.556, 5.996, 1.439], [0.22, 3.502, 8.678], [2.594, 5.173, 5.861], [8.37, 6.2, 7.563], [1.506, 9.555, 9.055], [1.845, 9.153, 4.906], [10.159, 1.439, 5.185], [3.871, 2.233, 5.368], [1.803, 10.537, 1.151], [5.251, 7.735, 0.592], [0.016, 5.318, 6.556], [7.518, 1.336, 9.238], [0.554, 8.241, 0.635], [0.526, 10.432, 6.605], [7.404, 3.704, 1.931], [9.289, 8.762, 7.536], [0.429, 9.349, 3.03], [2.595, 7.146, 10.044], [8.952, 9.917, 4.495], [0.653, 3.124, 1.776], [1.474, 1.639, 10.175], [3.688, 5.502, 1.903], [3.433, 3.009, 1.053], [6.212, 0.679, 5.353], [8.826, 5.218, 3.54], [6.185, 5.707, 2.361], [6.992, 10.569, 0.893], [9.49, 7.277, 5.252], [3.824, 0.794, 2.235], [6.435, 8.634, 5.829], [0.914, 6.613, 3.823], [10.52, 6.278, 9.011], [1.468, 4.69, 0.028], [3.108, 4.111, 8.277], [4.054, 10.123, 10.552], [5.214, 4.877, 5.305], [6.67, 9.302, 9.392], [3.816, 8.206, 6.544], [8.942, 3.132, 7.31], [1.371, 0.877, 3.819], [5.203, 3.127, 7.379], [5.092, 3.376, 3.36], [1.641, 2.536, 6.844], [6.877, 1.193, 3.039], [10.119, 0.546, 8.797], [6.37, 8.325, 2.806], [5.538, 0.606, 7.79], [9.079, 9.416, 10.394], [9.238, 1.89, 2.978], [2.377, 3.704, 3.5], [9.224, 4.08, 10.639], [4.148, 10.224, 4.395], [7.87, 6.65, 0.134], [3.167, 0.052, 7.093]], "Ti": [[0.289, 2.417, 3.496], [0.189, 2.922, 10.643], [0.191, 10.303, 4.753], [4.964, 7.133, 2.502], [3.585, 8.371, 0.269], [9.852, 7.133, 7.18], [1.862, 9.37, 7.34], [10.642, 7.745, 2.296], [0.916, 6.468, 10.431], [3.655, 3.922, 4.763], [3.044, 1.163, 0.455], [2.349, 4.301, 1.695], [10.276, 5.543, 4.685], [5.208, 4.66, 8.59], [1.56, 4.295, 7.386]]}}, "structure_relaxed_by_dft": {"cubic_cell_side_angstrom": 10.674, "positions_angstrom": {"Hf": [[8.369, 10.146, 8.56], [5.408, 6.827, 5.994], [0.242, 10.339, 10.494], [2.329, 7.194, 5.268], [9.0, 4.663, 8.631], [4.95, 9.994, 6.247], [8.575, 5.398, 1.427], [5.748, 0.517, 9.922], [5.319, 3.978, 1.307], [7.865, 8.159, 4.317], [6.865, 4.509, 4.07], [3.584, 1.997, 7.609], [2.555, 10.02, 3.049], [7.865, 1.716, 1.303], [5.025, 1.328, 3.794], [8.133, 1.155, 4.666], [10.38, 1.713, 7.232], [7.312, 8.544, 0.578], [7.051, 2.309, 7.424]], "O": [[3.979, 1.661, 9.549], [5.964, 2.195, 0.515], [1.238, 7.629, 6.941], [5.348, 6.247, 7.855], [4.154, 7.052, 4.247], [7.414, 3.011, 5.286], [7.06, 6.385, 4.872], [8.366, 0.736, 6.823], [3.266, 8.313, 2.076], [5.077, 4.947, 10.317], [0.124, 3.805, 4.57], [9.773, 1.426, 0.485], [8.809, 7.854, 2.387], [7.046, 4.041, 8.67], [10.54, 6.001, 1.433], [0.215, 3.512, 8.691], [2.593, 5.169, 5.854], [8.373, 6.199, 7.553], [1.501, 9.567, 9.065], [1.846, 9.139, 4.885], [10.154, 1.441, 5.179], [3.869, 2.239, 5.382], [1.793, 10.554, 1.163], [5.26, 7.724, 0.589], [0.025, 5.318, 6.557], [7.516, 1.336, 9.234], [0.562, 8.242, 0.642], [0.532, 10.432, 6.597], [7.393, 3.701, 1.945], [9.268, 8.765, 7.508], [0.425, 9.346, 3.033], [2.593, 7.144, 10.036], [8.948, 9.912, 4.498], [0.643, 3.132, 1.786], [1.468, 1.65, 10.182], [3.682, 5.508, 1.918], [3.425, 3.021, 1.045], [6.209, 0.687, 5.364], [8.834, 5.202, 3.536], [6.189, 5.703, 2.359], [7.008, 10.57, 0.892], [9.505, 7.272, 5.251], [3.824, 0.8, 2.235], [6.442, 8.636, 5.813], [0.926, 6.598, 3.818], [10.517, 6.282, 9.005], [1.455, 4.691, 0.035], [3.106, 4.109, 8.273], [4.05, 10.122, 10.559], [5.216, 4.882, 5.295], [6.664, 9.315, 9.391], [3.828, 8.194, 6.534], [8.947, 3.136, 7.315], [1.369, 0.87, 3.821], [5.201, 3.137, 7.379], [5.095, 3.369, 3.357], [1.633, 2.527, 6.863], [6.872, 1.195, 3.035], [10.123, 0.551, 8.797], [6.369, 8.321, 2.812], [5.533, 0.622, 7.79], [9.083, 9.406, 10.387], [9.234, 1.896, 2.975], [2.39, 3.681, 3.492], [9.203, 4.066, 10.649], [4.142, 10.232, 4.402], [7.879, 6.654, 0.126], [3.17, 0.045, 7.101]], "Ti": [[0.283, 2.411, 3.502], [0.186, 2.926, 10.648], [0.189, 10.294, 4.747], [4.966, 7.142, 2.506], [3.603, 8.368, 0.256], [9.856, 7.138, 7.183], [1.865, 9.376, 7.352], [10.64, 7.732, 2.297], [0.918, 6.474, 10.428], [3.656, 3.93, 4.767], [3.043, 1.17, 0.463], [2.346, 4.308, 1.704], [10.283, 5.533, 4.686], [5.216, 4.662, 8.594], [1.547, 4.287, 7.413]]}}, "run_times": ["melt and quench on the learned potential PET-MAD-S 1.6, 6 runs (99 to 102 atoms): 3,570 to 4,562 s each on 4 vCPUs (Intel Xeon).", "r²SCAN+rVV10 relaxation in VASP, 6 runs (99 to 102 atoms): 317 to 2,725 s each on 16 vCPUs (AMD EPYC, Intel Xeon).", "r²SCAN response to a field in VASP, 4 runs (99 to 102 atoms): 987 to 2,103 s each on 16 vCPUs (AMD EPYC, Intel Xeon).", "r²SCAN+rVV10 force constants in VASP, 4 runs (99 to 102 atoms): 640 to 1,059 s each on 16 vCPUs (AMD EPYC, Intel Xeon).", "r²SCAN+rVV10 elastic constants in VASP, 6 runs (99 to 102 atoms): 1,147 to 4,251 s each on 16 vCPUs (AMD EPYC, Intel Xeon).", "HSE06 levels in VASP, 4 runs (99 to 102 atoms): 198 to 263 s each on 16 vCPUs (AMD EPYC, Intel Xeon).", "r²SCAN optical spectrum in VASP, 4 runs (99 to 102 atoms): 755 to 1,145 s each on 16 vCPUs (AMD EPYC, Intel Xeon)."]}